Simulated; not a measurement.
{"formula": "As2S3", "space_group": "P-1", "property": "point defect", "of": {"defect": "Se on As's site", "site": ["As", "2i", 0.0648, 0.1369, 0.3318]}, "method": {"name": "HSE06 supercell at one k-point, with the atoms held where r²SCAN+rVV10 left them after a search in PBEsol, and corrected for its size", "program": "VASP 6.6.1, with our DFT code for the band gap and the permittivities, and pydefect 0.10.1 for the correction", "known_error": "Twenty donors' levels were 0.13 eV from measured ones on average, but the eight deeper than 0.1 eV were 0.3 off and the worst 1.2."}, "notes": ["Charges from +1 to −1 were calculated, in a supercell of 60 atoms whose images lie 10.5 Å apart. There, at one mean-value k-point, away from Γ, VASP relaxed twelve defect structures with PBEsol, and then, with r²SCAN+rVV10, the best at each charge that the defect held. A relaxation stops, often at its first step in the second functional, once it is predicted to gain under 4 meV more in the first or 8 meV in the second, and that gain is counted. One that runs out of steps may have up to 50 meV left. The size correction (after Kumagai and Oba) uses a static permittivity of 5.6 to 9.5 by axis. Of three sites it is on the one that is lowest at a charge of +1, by 0.01 and 0.02 eV in PBEsol. Its other charges were started only there, and on another site its levels may differ. Of the four sites that As has, only three were calculated.", "Only the nearest neighbours are listed, so longer bonds may be left out.", "The remaining notes are on the crystal's structure and ground state.", "A real form can lie above another if it is made at high pressure or temperature. DFT can also misrank two forms, as r²SCAN puts rutile above anatase, and hcp Co above bcc.", "The gap in r²SCAN+rVV10 is typically 20 to 30% too narrow, by our tests."], "caution": "Some of these results are doubtful; see the notes after them.", "structure": {"cell": {"a": 5.759, "b": 8.807, "c": 10.266, "alpha": 77.9, "beta": 76.19, "gamma": 89.85}, "sites": [["As", "2i", 0.0648, 0.1369, 0.3318], ["As", "2i", 0.1881, 0.8271, 0.1626], ["As", "2i", 0.3766, 0.6764, 0.8339], ["As", "2i", 0.3911, 0.3616, 0.6723], ["S", "2i", 0.0543, 0.2759, 0.6262], ["S", "2i", 0.0985, 0.0804, 0.1213], ["S", "2i", 0.2475, 0.4236, 0.881], ["S", "2i", 0.2427, 0.3802, 0.2523], ["S", "2i", 0.311, 0.7761, 0.6228], ["S", "2i", 0.4986, 0.1182, 0.7556]], "relaxed_in": "r²SCAN+rVV10", "starting_structure": "a measured one from the Crystallography Open Database"}, "values": {"host_band_gap_eV": 2.64, "stable_charges": [1, 0, -1], "transition_levels": [{"charges": "+1/0", "above_valence_band_eV": 1.14, "below_conduction_band_eV": 1.5}, {"charges": "0/-1", "above_valence_band_eV": 1.32, "below_conduction_band_eV": 1.32}]}, "ground_state": {"method": "r²SCAN+rVV10", "program": "our DFT code", "energy_above_hull_meV_per_atom": 6, "magnetic_order": "none"}, "notes_on_the_results": {"notes": ["VASP then ran HSE06 on four of the defect's structures and on the perfect cell, with the atoms held. Those are the states that were stable in r²SCAN or might become so, and the hybrid hasn't tested any other charge. The valence-band top is the perfect cell's highest level, moved by r²SCAN's step from its k-point to the true top, and the gap of 2.6 eV is HSE06's by our DFT code.", "As the Fermi level rises through the gap, the defect's charge goes from +1 to 0, then −1. (+1/0) lies 1.14 eV above the valence-band top and 1.50 eV below the conduction-band bottom. (0/−1) lies 1.32 eV above the valence-band top and 1.32 eV below the conduction-band bottom.", "Counting from the valence-band top, the study from r²SCAN+rVV10's energies, in the same gap, has (+1/0) at 1.04 eV; (0/−1) at 1.24 eV.", "At a charge of +1, it has 3 S at 2.21 to 2.25 Å, where As had 3 S at 2.28 Å. At a charge of 0, with one unpaired electron and 82% of the atoms' spin on one S and one Se, it has 2 S at 2.19 to 2.23 Å, where As had 3 S at 2.28 Å (of which 1 S is now 2.80 Å away). At a charge of −1, it has 3 S at 2.25 to 2.51 Å, where As had 3 S at 2.28 Å, and lies 0.7 Å off the site, and one S atom has moved 1.0 Å away from the defect's site.", "At a charge of −1 at least one starting structure didn't settle, or rearranged the whole cell, and is left out.", "The charge 0 is stable by only 0.09 eV, which is within this method's error, so it may not be stable at all. HSE06 often makes so wide a gap too narrow, by a few tenths of an eV or, in the widest, by over 2 eV, so levels may lie further from one edge or both than is given, and one just inside the true gap may be missed.", "The remaining notes are on the crystal's structure and ground state.", "The crystal lies 6 meV per atom above another structure of this formula, a measured one (COD 9008211) in space group P2_1/c."]}, "run_times": {"this_property": ["Our DFT code, r²SCAN single point (20 atoms, 24 k-points): 14 s on 4 vCPUs (AMD EPYC).", "Our DFT code, r²SCAN single point (20 atoms, 84 k-points): 11 s on 16 vCPUs (AMD EPYC).", "Our DFT code, r²SCAN single point with band energies, 4 runs (20 atoms): from 8 s (24 k-points, bands at 30 k-points) to 17 s (24 k-points, bands at 85 k-points) on 16 vCPUs (AMD EPYC), summing to 44 s.", "Our DFT code, HSE06 single point with band energies (20 atoms, 24 k-points, bands at 3 k-points): 2.2 min on 32 vCPUs (AMD EPYC).", "Our DFT code, r²SCAN DFPT Γ-point phonons, permittivity and Born charges with their ground state (20 atoms, 36 k-points, further k-points of its own for the field's response): 1.7 min on 16 vCPUs (AMD EPYC).", "pydefect, finite-size charge corrections, 19 runs: 2 to 4 s each on 4 vCPUs, summing to 41 s.", "Its runs, timed or not, include those on the perfect crystal, and the semilocal search for the defect's structures."]}}